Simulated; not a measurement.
{"formula": "Fe3Al", "space_group": "P6_3/mmc", "property": "optical response and colour of a metal", "method": {"name": "r²SCAN", "program": "dft", "known_error": "In our tests on 21 metals, its reflectance near 633 nm missed the measured one by 4 percentage points in the median, but by 19 to 28 in copper, TiN and AuAl₂, and in an earlier test by 38 in VN."}, "notes": ["The spectrum is that of independent particles, without local fields or spin–orbit coupling. The free electrons' damping isn't calculated, but taken as 0.1 eV. The transitions between bands are smeared by 0.1 eV, and their lifetimes, which would smooth peaks and dips, are left out.", "A reflectance is a flat surface's at normal incidence, and the colour is that of its mirror reflection in daylight. They and ε are means over polarisations. The film is free-standing and has that mean ε, and the sunlight is AM1.5G. The sphere is far smaller than the wavelength, and a value for a range is a mean over photon energy.", "These are the figures of the magnetic order that is given, and can change much with that order. The plasma energy and colour can be far off if the moments are false.", "The lowest plasmon is taken as the first energy at which ε₁ rises through zero with an ε₂ under 2, or under 5 if that zero is sharp. The strongest peak of energy loss can lie far higher. Over 8 eV ε₁ often grazes zero, so the plasmon can be many eV wide, and another zero could have counted. Its energy hasn't been tested against measurement.", "The remaining notes are on the crystal's structure and ground state.", "r²SCAN puts the magnetic metals Cr, Fe and Co too low in energy beside many of their compounds, so one that has been made can seem unstable, most of all where that element is among its competing phases.", "r²SCAN can give a metal moments that are too large, or that the real one lacks, and can choose the wrong order."], "caution": "The crystal's structure or ground state is in some doubt; see the notes after the results.", "structure": {"cell": {"a": 5.172, "c": 4.23}, "sites": [["Fe", "6h", 0.841, 0.682, 0.25], ["Al", "2c", "1/3", "2/3", 0.25]], "relaxed_in": "r²SCAN", "starting_structure": "a calculated one from the Open Quantum Materials Database"}, "values": {"unscreened_plasma_energy_of_free_electrons_eV": 4.72, "least_unscreened_plasma_energy_over_polarisations_eV": 3.89, "polarisation_of_plasmon_and_onset": "along c", "lowest_plasmon_eV": 18.22, "interband_onset_eV": null, "reflectance_percent": {"450 nm": 55, "550 nm": 57, "633 nm": 61, "650 nm": 61}, "permittivity_at_633_nm": {"ε1": -5.1, "ε2": 25}, "interband_ε2": {"0.5 eV": 46, "0.75 eV": 35, "1 eV": 30, "1.25 eV": 31, "1.5 eV": 30, "2 eV": 24, "3 eV": 14, "5 eV": 6.2}, "plasmonic_quality_−ε1/ε2_at_633_nm": 0.2, "colour_CIELAB": {"L*": 81, "a*": 1, "b*": 3, "C*": 3}, "sunlight_absorbed_by_an_opaque_piece_percent": 38, "daylight_through_a_10_nm_film_percent": 21, "width_of_hyperbolic_range_eV": 0.0, "absorption_of_a_small_sphere_in_water_um2_per_um3": {"400 to 700 nm": 15, "700 to 1350 nm": 4.5}, "mean_interband_ε2_from_800_to_2500_nm": 34}, "ground_state": {"method": "r²SCAN", "program": "dft", "energy_above_hull_meV_per_atom": 50, "magnetic_order": "ferromagnetic"}, "notes_on_the_results": {"notes": ["The free electrons' plasma energy is 4.72 eV (3.9 across c and 6.0 along c). The plasmon is given for light polarised along c, where the crystal conducts best. That polarisation's ε₁ first rises through zero at 5.73 eV, but with an ε₂ of 5.3 that is too damped to count as a plasmon. The lowest zero that is sharp, or has little loss, is the plasmon at 18.22 eV.", "Up to 8 eV, the mean ε₂ of the transitions between bands has a local peak of 6.8 at 6.6 eV. For light polarised along c, the ε₂ of the transitions between bands is already over 1 at 0.3 eV, the lowest energy that is looked at, so no onset is given. A clear window, in which it stays under 1 just above the plasmon, is looked for only where the plasmon lies under 5 eV.", "At 633 nm, depending on the polarisation, it reflects 63% across c and 57% along c, a contrast of 5 points by the unrounded values.", "The absorption of a small sphere of it in water has no strong, clear peak between 0.5 and 5 eV, but rises to 76 μm² per μm³ by 5 eV. The sphere's plasmon needs ε₁ near −3.5 and a small ε₂.", "From 0.86 eV to 1.70 eV, ε₁ is negative for one polarisation and positive for another, and that is the widest of several such stretches. But to count as hyperbolic it has to be larger in size than ε₂ in both, and no such range is 0.05 eV wide. Within that stretch it comes nearest at 1.04 eV, where ε is 8.5 + 37i across c and −18 + 26i along c.", "The remaining notes are on the crystal's structure and ground state.", "The crystal lies 50 meV per atom above another structure of this formula, one from our own calculations in space group R-3m."]}, "run_times": {"this_property": ["r²SCAN single point with independent-particle optics (8 atoms, 1,200 k-points, 122 bands, k·p interpolation between the k-points, spin-polarised): 1.9 min on 4 vCPUs (AMD EPYC)."]}}